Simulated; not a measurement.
{"formula": "MoSe3SBr", "space_group": "P-1", "property": "band gap", "method": {"name": "HSE06, without phonons or spin–orbit coupling, but for the values that name the coupling", "program": "dft", "known_error": "We have no test on such crystals, and in our tests on other compounds of early transition metals HSE06 was usually wider than the measured gap, mostly an edge of absorption, by 0.4 to 1.0 eV."}, "notes": ["HSE06's band edges were sought on its k-mesh, at points where the ground state's bands lie at or near their edges, and where its own levels pointed to a narrower gap. So a place that symmetry doesn't fix is usually taken from those bands, and is only rough.", "Coordinates of k are in the reciprocal axes of the conventional cell."], "values": {"band_gap_eV": 1.87, "gap_type": "indirect", "valence_top_at": "zone-boundary point k = (0, 0.5, −0.5)", "conduction_bottom_at": "near k = (−0.34, 0.11, 0.56)", "least_direct_gap_eV": 2.11, "least_direct_gap_at": "near k = (−0.17, 0.06, 0.52)", "band_gap_with_spin_orbit_eV": 1.86}, "structure": {"cell": {"a": 6.315, "b": 7.619, "c": 7.294, "alpha": 113.09, "beta": 100.7, "gamma": 103.97}, "sites": [["Mo", "2i", 0.2195, 0.4992, 0.0006], ["Se", "2i", 0.1268, 0.696, 0.3284], ["Se", "2i", 0.3939, 0.2004, 0.9073], ["Se", "2i", 0.4573, 0.5409, 0.752], ["S", "2i", 0.0177, 0.665, 0.8486], ["Br", "2i", 0.2506, 0.0791, 0.3837]], "relaxed_in": "r²SCAN+rVV10", "starting_structure": "a calculated one from the Open Quantum Materials Database"}, "ground_state": {"method": "r²SCAN+rVV10", "program": "dft", "energy_above_hull_meV_per_atom": 22, "band_gap_eV": 1.37, "magnetic_order": "none"}, "notes_on_the_results": {"notes": ["The gap with spin–orbit coupling is HSE06's, less the 0.01 eV that the coupling takes from the gap in r²SCAN on this structure."]}, "run_times": {"this_property": ["HSE06 single point with band energies (12 atoms, 60 k-points, bands at 9 k-points): 16 s on 32 vCPUs (AMD EPYC).", "r²SCAN single point (12 atoms, 36 k-points): 6 s on 4 vCPUs (AMD EPYC).", "r²SCAN single point (12 atoms, 150 k-points): 14 s on 16 vCPUs (Intel Xeon).", "r²SCAN single point with band energies, 2 runs (12 atoms, 36 k-points): 8 s (bands at 46 k-points) and 16 s (bands at 141 k-points) on 16 vCPUs (Intel Xeon).", "r²SCAN single point with band energies (12 atoms, 36 k-points, bands at 15 k-points): 22 s on 4 vCPUs (Intel Xeon).", "r²SCAN+SOC single point with band energies (12 atoms, 36 k-points, with a search for the band edges over many further k-points): 20 s on 16 vCPUs (Intel Xeon).", "Together these used 26 vCPU-minutes.", "Of these, the runs added for a study of the band edges with spin–orbit coupling (methods run: r²SCAN, r²SCAN+SOC) used 17 vCPU-minutes.", "A calculation may also rest on runs that weren't added for it."]}}